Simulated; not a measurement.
{"formula": "Sr2CaZn", "space_group": "I4/mmm", "property": "electric field gradients and quadrupole couplings", "method": {"name": "r²SCAN", "program": "dft", "known_error": "In our tests on 74 crystals, 83 quadrupole couplings of various elements lay typically 10% from the measured ones, and within 25% four times in five, though small ones can be far off."}, "notes": ["The gradients are for atoms at rest. Vzz is the tensor's principal value of largest size. A coupling is the size of eQVzz/h, for the isotope's tabulated quadrupole moment Q (Stone, IAEA, INDC(NDS)-0833, 2021). A site's number counts its element's sites in the structure's order."], "caution": "Some of these results are doubtful; see the notes after them.", "structure": {"cell": {"a": 5.529, "c": 20.378}, "sites": [["Sr", "4c", 0, 0.5, 0], ["Sr", "4e", 0, 0, 0.1594], ["Ca", "4e", 0, 0, 0.3362], ["Zn", "4d", 0, 0.5, 0.25]], "relaxed_in": "r²SCAN", "starting_structure": "a calculated one from the Alexandria database"}, "values": {"sites": {"Sr1": {"Vzz_1e21_V_per_m2": -2.39, "asymmetry": 0.07, "isotope": "87Sr", "quadrupole_coupling_size_MHz": 17.6, "highest_NQR_line_MHz": 2.94}, "Sr2": {"Vzz_1e21_V_per_m2": 0.97, "asymmetry": 0.0, "isotope": "87Sr", "quadrupole_coupling_size_MHz": 7.13, "highest_NQR_line_MHz": 1.19}, "Ca": {"Vzz_1e21_V_per_m2": 0.2, "asymmetry": 0.0, "isotope": "43Ca", "quadrupole_coupling_size_MHz": 0.193, "highest_NQR_line_MHz": 0.041}, "Zn": {"Vzz_1e21_V_per_m2": 0.46, "asymmetry": 0.0, "Vzz_axis": "along c", "isotope": "67Zn", "quadrupole_coupling_size_MHz": 1.35, "highest_NQR_line_MHz": 0.405}}}, "ground_state": {"method": "r²SCAN", "program": "dft", "energy_above_hull_meV_per_atom": 45, "magnetic_order": "none"}, "notes_on_the_results": {"notes": ["At Zn, a coarser mesh of k-points changes the gradient by 7%.", "At Sr1, Sr2 and Ca, a coarser mesh of k-points may change the gradient by up to a quarter, or by 0.04 × 10²¹ V/m² where it is small."]}, "run_times": {"this_property": ["r²SCAN single point with electric field gradients (8 atoms, 1,600 k-points): 10 s on 16 vCPUs (AMD EPYC).", "r²SCAN single point with electric field gradients (8 atoms, 576 k-points): 41 s on 4 vCPUs (Intel Xeon).", "Together these used 5.4 vCPU-minutes."]}}